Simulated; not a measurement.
{"formula": "SiSeS", "space_group": "C2/m", "property": "Seebeck coefficient against doping and temperature", "of": {"carriers": "holes"}, "method": {"name": "Boltzmann equation at a constant relaxation time, on r²SCAN's bands with spin–orbit coupling and without rVV10", "program": "The DFT code and BoltzTraP2 26.3.1"}, "notes": ["BoltzTraP2 interpolated the bands from 387 k-points that symmetry leaves distinct, and misses further points near the edges by about 1 meV.", "Each mass is that of one parabolic band with as many holes and the same conductivity or Seebeck coefficient.", "The values without an axis are for grains of all orientations side by side. In so low a symmetry the axes are the conductivity's principal ones, which are found anew at each doping and temperature.", "While one sign of carrier conducts, the coefficient depends on how the relaxation time changes with energy, and not on its length. The second set of values has scattering in proportion to the density of states, which in doped crystals missed measurements by more, nearly always falling short, and sometimes had the wrong sign.", "The highest power factor is sought among the dopings of 10¹⁷ to 10²¹ per cm³ that give the coefficient the carriers' own sign, and leave the Fermi level within 0.5 eV of the gap.", "Doping only moves the Fermi level in the static crystal's bands, which is crude at 10²¹ per cm³. Phonon drag and polarons are left out, and whether the crystal can be so doped or so heated isn't calculated.", "The remaining notes are on the crystal's structure and ground state.", "The gap in r²SCAN+rVV10 is typically 20 to 30% too narrow, by our tests."], "caution": "Some of these results are doubtful; see the notes after them.", "values": {"net_doping_per_cm3": [1e+18, 1e+19, 1e+20, 1e+21], "seebeck_coefficient_microvolt_per_K": {"300 K": [620, 422, 230, 72], "600 K": [702, 503, 306, 121], "900 K": [742, 543, 346, 152]}, "seebeck_coefficient_with_scattering_by_density_of_states_microvolt_per_K": {"300 K": [566, 369, 185, 60], "600 K": [664, 466, 272, 101], "900 K": [711, 512, 316, 128]}, "seebeck_coefficient_by_axis_microvolt_per_K": {"best conducting": {"300 K": [621, 424, 232, 74], "600 K": [704, 506, 309, 123], "900 K": [743, 545, 347, 153]}, "second": {"300 K": [628, 430, 237, 73], "600 K": [706, 508, 311, 123], "900 K": [743, 545, 347, 151]}, "third": {"300 K": [588, 390, 197, 44], "600 K": [666, 468, 272, 102], "900 K": [721, 523, 326, 150]}}, "conductivity_over_relaxation_time_1e18_per_ohm_m_s": {"300 K": [0.017, 0.17, 1.7, 15], "600 K": [0.015, 0.15, 1.5, 14], "900 K": [0.014, 0.14, 1.4, 13]}, "conductivity_over_relaxation_time_by_axis_1e18_per_ohm_m_s": {"best conducting": {"300 K": [0.023, 0.23, 2.2, 21], "600 K": [0.021, 0.21, 2.1, 20], "900 K": [0.019, 0.19, 1.9, 18]}, "second": {"300 K": [0.022, 0.22, 2.2, 20], "600 K": [0.021, 0.21, 2.1, 19], "900 K": [0.019, 0.19, 1.9, 18]}, "third": {"300 K": [0.0061, 0.061, 0.56, 3.0], "600 K": [0.0041, 0.041, 0.39, 2.8], "900 K": [0.0033, 0.033, 0.32, 2.7]}}, "fermi_level_below_the_valence_band_top_eV": {"300 K": [-0.12, -0.06, 0.0, 0.12], "600 K": [-0.3, -0.18, -0.06, 0.11], "900 K": [-0.5, -0.32, -0.14, 0.08]}, "conductivity_mass_in_electron_masses": {"300 K": [1.7, 1.7, 1.7, 1.9], "600 K": [1.8, 1.8, 1.9, 2.0], "900 K": [2.0, 2.0, 2.0, 2.2]}, "seebeck_mass_in_electron_masses": {"300 K": [2.7, 2.7, 2.7, 2.5], "600 K": [2.5, 2.5, 2.5, 2.3], "900 K": [2.3, 2.3, 2.3, 2.1]}, "highest_power_factor_over_relaxation_time_1e10_W_per_m_K2_s": {"300 K": 10, "600 K": 22, "900 K": 31}, "doping_at_that_power_factor_per_cm3": {"300 K": 3e+20, "600 K": 6e+20, "900 K": 8e+20}, "seebeck_coefficient_at_that_power_factor_microvolt_per_K": {"300 K": 149, "600 K": 165, "900 K": 174}, "gap_of_these_bands_eV": 2.52}, "structure": {"cell": {"a": 11.296, "b": 5.684, "c": 5.688, "beta": 120.38}, "sites": [["Si", "4g", 0, 0.2439, 0], ["Se", "4i", 0.3734, 0, 0.6543], ["S", "4i", 0.1137, 0, 0.9046]], "relaxed_in": "r²SCAN+rVV10", "starting_structure": "a calculated one from the Open Quantum Materials Database"}, "ground_state": {"method": "r²SCAN+rVV10", "program": "dft", "energy_above_hull_meV_per_atom": 15, "magnetic_order": "none"}, "notes_on_the_results": {"notes": ["The bands have a gap of 2.52 eV, against a gap of 2.52 eV without spin–orbit coupling.", "Within 0.3 eV of their top, the valence bands have maxima at a point near k = (0.44, 0, −0.57) (2 valleys). Here k is in the reciprocal axes of the conventional cell. Valleys with a barrier of under 15 meV between them count as one."], "on_the_method": {"known_error": "In our only tests with gaps over 1 eV in r²SCAN, on three oxides and TiCoSb, whose gaps reach 2.2 eV, it fell short of all 14 measured coefficients, typically by a third."}}, "run_times": {"this_property": ["r²SCAN single point, 2 runs (6 atoms): 7 s (60 k-points) and 10 s (245 k-points) on 4 vCPUs (AMD EPYC).", "r²SCAN single point with band energies, 3 runs (6 atoms, 60 k-points): from 6 s (bands at 15 k-points) to 10 s (bands at 118 k-points) on 4 vCPUs (AMD EPYC), summing to 22 s.", "r²SCAN+SOC single point with band energies, 3 runs (6 atoms, 60 k-points): from 11 s (bands at 72 k-points) to 25 s (bands at 267 k-points) on 16 vCPUs (AMD EPYC), summing to 50 s.", "BoltzTraP2, band interpolation and Boltzmann transport (6 atoms, 6 bands, 387 irreducible k-points): 5 s on 4 vCPUs (Intel Xeon).", "BoltzTraP2, band interpolation and search for valleys (6 atoms, 6 bands, 387 irreducible k-points): 3 s on 4 vCPUs (Intel Xeon).", "Together these used 16 vCPU-minutes."]}}